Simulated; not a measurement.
{"formula": "Cr4InGaN2", "space_group": "P-6m2", "property": "relaxed structure and formation energy", "method": {"name": "r²SCAN", "program": "dft", "known_error": "On magnetic metals in our tests, it missed measured formation enthalpies by 0.08 eV per atom and volumes by 2% on average. Its competing phases and elements may have used any of our builds. Put on one zero, their energies agreed within 0.13 meV per atom in nine of ten, but about one magnetic run in fifty ended in another state."}, "notes": ["A learned potential took the relaxation's first steps, and DFT finished it. No distortion of lower symmetry was looked for, except any that an order of spins or orbitals brings, so the crystal may be unstable against one.", "The hull is built from a list of measured and predicted phases of these elements, in the same method. Most of those were relaxed by a learned potential and then loosely by DFT, which in a few left the potential's cell as it was.", "In our tests the cohesive energies of 22 transition metals missed by 0.4 eV per atom on average, and a compound carries its elements' errors in proportion.", "The states at the Fermi level are averaged over about 0.1 eV.", "A label such as Cr1 counts that element's sites, in the structure's order.", "Our list of phases has no other structure of this formula, so none was compared.", "r²SCAN can give a metal moments that are too large, or that the real one lacks, and can choose the wrong order.", "r²SCAN's large moments on Cr made several metals' volumes over 5% too large in our tests."], "structure": {"cell": {"a": 2.942, "c": 13.347}, "sites": [["Cr", "2g", 0, 0, 0.3453], ["Cr", "2h", "1/3", "2/3", 0.1736], ["In", "1a", 0, 0, 0], ["Ga", "1d", "1/3", "2/3", 0.5], ["N", "2i", "2/3", "1/3", 0.2629]], "relaxed_in": "r²SCAN", "before_relaxation": {"source": "a calculated one from the Open Quantum Materials Database", "space_group": "P-6m2", "cell": {"a": 2.998, "c": 12.537}, "sites": [["Cr", "2g", 0, 0, 0.3364], ["Cr", "2h", "1/3", "2/3", 0.1821], ["In", "1a", 0, 0, 0], ["Ga", "1d", "1/3", "2/3", 0.5], ["N", "2i", "2/3", "1/3", 0.2536]]}}, "values": {"formation_energy_eV_per_atom": -0.381, "energy_above_hull_meV_per_atom": 84, "cohesive_energy_eV_per_atom": 3.98, "band_gap_eV": 0.0, "states_at_fermi_level_per_eV_per_atom": 0.25, "unenhanced_sommerfeld_coefficient_mJ_per_K2_per_mol_of_atoms": 0.6, "density_g_per_cm3": 6.98, "volume_Å3_per_atom": 12.51, "magnetic_order": "antiferromagnetic", "kind_of_order_is_decided_in_this_method": true, "net_moment_μB_per_formula_unit": 0.0, "dimensions_of_bonding": 3, "is_polar": false, "nearest_neighbours_Å": {"Cr–N": 2.02, "Cr–Ga": 2.67, "Cr–In": 2.87}, "neighbours": {"Cr1": "3 N at 2.02 Å, 3 Ga at 2.67 Å and 9 Cr (3 at 2.85 and 6 at 2.94 Å)", "Cr2": "3 N at 2.08 Å, 9 Cr (3 at 2.85 and 6 at 2.94 Å) and 3 In at 2.87 Å", "In": "6 Cr at 2.87 Å and 6 In at 2.94 Å [anticuboctahedron]", "Ga": "6 Cr at 2.67 Å and 6 Ga at 2.94 Å [anticuboctahedron]", "N": "6 Cr (3 at 2.02 and 3 at 2.08 Å) [NCr₆ octahedron]"}, "lowest_mixture_of_other_formulas": [{"formula": "CrN", "space_group": "Fm-3m", "share_of_atoms": 0.5, "formation_energy_eV_per_atom": -0.862, "structure_is_from": "the Materials Project"}, {"formula": "Cr4Ga", "space_group": "I4/m", "share_of_atoms": 0.208, "formation_energy_eV_per_atom": -0.062, "structure_is_from": "Alexandria"}, {"formula": "CrGa", "space_group": "P4/mmm", "share_of_atoms": 0.167, "formation_energy_eV_per_atom": -0.126, "structure_is_by_analogy": true}, {"formula": "In", "share_of_atoms": 0.125}], "energy_above_that_mixture_meV_per_atom": 84}, "notes_on_the_results": {"notes": ["Through its 3 N, each Cr shares edges with 3 Cr, and corners with 9 Cr (Cr–N–Cr 90 to 178°). That count leaves out In and Ga.", "The formation energy is relative to antiferromagnetic bcc Cr, tetragonal In, α-Ga and N₂ molecules.", "In its magnetic order, a distortion strains the crystal by up to 2.4% and shifts atoms by up to 0.08 Å, which is averaged out in the structure that is given. Before that averaging, Cr1 has 3 N (2 at 2.00 and 1 at 2.09 Å); Cr2 has 3 N (1 at 2.04 and 2 at 2.09 Å).", "It has no gap, as the valence and conduction bands overlap, by at least 0.42 eV."]}, "run_times": {"relaxation_and_ground_state": ["The learned potential PET-OMat, first guess at the structure, which DFT may not use (8 atoms): 8 s on 4 vCPUs (AMD EPYC).", "r²SCAN single point, 26 runs: from 12 s (8 atoms, 432 k-points, light settings) to 55 s (8 atoms, 1,156 k-points, spin-polarised) on 4 vCPUs (Intel Xeon), summing to 11 min.", "r²SCAN single point, 16 runs (spin-polarised): from 11 s (16 atoms, 216 k-points, light settings) to 66 s (16 atoms, 432 k-points) on 16 vCPUs (Intel Xeon), summing to 5.7 min.", "r²SCAN relaxation (8 atoms, 441 k-points, spin-polarised, 6 steps): 2.0 min on 16 vCPUs (Intel Xeon).", "r²SCAN relaxation, 18 runs (spin-polarised): from 12 s (16 atoms, 294 k-points, 2 steps) to 95 s (16 atoms, 294 k-points, 8 steps) on 16 vCPUs (Intel Xeon), summing to 11 min.", "r²SCAN single point with band energies, 4 runs (16 atoms, 432 k-points, spin-polarised): from 33 s (bands at 10 k-points) to 3.8 min (bands at 656 k-points) on 16 vCPUs (Intel Xeon), summing to 6.7 min.", "Together these used 7.5 vCPU-hours."]}}